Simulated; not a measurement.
{"formula": "BiMg2VO6", "space_group": "Pnma", "property": "relaxed structure and ground state", "method": {"name": "PBE", "program": "dft", "in_general": "The crystal is relaxed with density functional theory in a plane-wave PAW code, using PBE, a GGA functional, with spin. DFT starts from a learned potential's guess (PET-MAD or PET-OMat) where that lies near the starting structure, and from the starting structure too where the guess goes far. A few collinear magnetic orders are tried wherever a moment survives, and the relaxation keeps the starting symmetry unless such an order lowers it. All this is at 0 K, for perfectly ordered crystals, without zero-point energy, spin–orbit coupling, a Hubbard U or long-range dispersion forces.", "caveats": ["Spin–orbit coupling, which is left out, may narrow this gap. In our tests on 266 insulators with bismuth, pooled over methods from PBE and r²SCAN to hybrids and G₀W₀, it took 0.45 eV off the gap in the median, and up to 1.7."]}, "values": {"volume_Å3_per_atom": 13.71, "density_g_per_cm3": 4.9, "formation_energy_eV_per_atom": -2.285, "band_gap_eV": 3.27, "least_direct_gap_eV": 3.3, "magnetic_order": "none"}, "structure": {"cell": {"a": 12.441, "b": 5.509, "c": 8}, "sites": [["Bi", "4c", 0.0909, 0.25, 0.0132], ["Mg", "4c", 0.4047, 0.25, 0.1867], ["Mg", "4c", 0.4145, 0.25, 0.8001], ["V", "4c", 0.1988, 0.25, 0.4791], ["O", "4c", 0.2581, 0.25, 0.2883], ["O", "4c", 0.2939, 0.25, 0.6314], ["O", "8d", 0.0075, 0.5024, 0.8285], ["O", "8d", 0.1186, 0.5088, 0.4923]], "relaxed_in": "PBE", "starting_structure": "a calculated one from the Materials Project", "before_relaxation": {"space_group": "Pnma", "cell": {"a": 12.492, "b": 5.525, "c": 8.015}, "sites": [["Bi", "4c", 0.0907, 0.25, 0.0127], ["Mg", "4c", 0.4052, 0.25, 0.1878], ["Mg", "4c", 0.4153, 0.25, 0.8012], ["V", "4c", 0.1984, 0.25, 0.4813], ["O", "4c", 0.2592, 0.25, 0.2892], ["O", "4c", 0.2935, 0.25, 0.6366], ["O", "8d", 0.0074, 0.5021, 0.8287], ["O", "8d", 0.1173, 0.5103, 0.4934]]}}, "notes_on_the_results": {"notes": ["Relaxed BiMg₂VO₆: space group Pnma, 40 atoms in the primitive cell, 13.71 Å³ per atom, 4.90 g/cm³", "Neighbours: Bi has 5 O (2 at 2.23, 2 at 2.28 and 1 at 3.03 Å) [2 more O at 3.25 Å]. Mg1 and Mg2 have 5 O at 2.00 to 2.08 Å [MgO₅ square pyramid]. V has 4 O (2 at 1.70 and 2 at 1.74 Å) [VO₄ tetrahedron]. O1 has 1 V at 1.70 Å, 1 Mg at 2.00 Å and 1 Bi at 3.03 Å. O2 has 1 V at 1.70 Å and 1 Mg at 2.02 Å. O3 has 2 Mg at 2.08 Å and 2 Bi at 2.23 and 2.28 Å. O4 has 1 V at 1.74 Å and 2 Mg at 2.07 Å. The shortest Mg–Mg distance is 3.09 Å, Bi–Mg 3.33 Å, Mg–V 3.41 Å, Bi–Bi 3.57 Å and Bi–V 3.81 Å.", "Formation energy: −2.285 eV per atom, from rhombohedral Bi (space group R-3m), hcp Mg (space group P6_3/mmc), bcc V (space group Im-3m) and O₂ molecules.", "Magnetism: no moments survive from a start with parallel spins.", "Band gap (PBE): 3.27 eV, indirect, from Γ to the zone-boundary point k = (0, 0, 0.5). The least direct gap is 3.30 eV, at a point near k = (0, 0, 0.44). Spin–orbit coupling, which is left out, may narrow this gap. In our tests on 266 insulators with bismuth, pooled over methods from PBE and r²SCAN to hybrids and G₀W₀, it took 0.45 eV off the gap in the median, and up to 1.7. Here k is in the reciprocal axes of the conventional cell."]}, "run_times": {"this_calculation": ["The learned potential PET-OMat, first guess at the structure, which DFT may not use (40 atoms): 9 s on 4 vCPUs (AMD EPYC).", "PBE single point (40 atoms, 24 k-points, spin-polarised): 35 s on 4 vCPUs (AMD EPYC).", "PBE single point (40 atoms, 105 k-points): 16 s on 16 vCPUs (AMD EPYC).", "PBE relaxation (40 atoms, 24 k-points, 7 steps): 15 s on 16 vCPUs (AMD EPYC).", "PBE single point with band energies, 2 runs (40 atoms, 16 k-points): 7 s (bands at 15 k-points) and 26 s (bands at 59 k-points) on 16 vCPUs (AMD EPYC).", "PBE single point with band energies (40 atoms, 16 k-points, bands at 12 k-points): 18 s on 4 vCPUs (AMD EPYC).", "Together these used 21 vCPU-minutes."]}}